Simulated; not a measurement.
{"formula": "Na2CuGaF7", "space_group": "C2/c", "property": "pair of antisites", "of": {"defect": "Cu and Ga on each other's sites", "charge": 0}, "method": {"name": "r²SCAN supercell, relaxed in a fixed cell", "program": "dft", "known_error": "It wasn't checked against measurement; in our tests larger cells changed it by up to 0.52 eV, and may change it by more where the two atoms aren't neighbours or leave their sites."}, "notes": ["Two nearby atoms of unlike elements, from among Cu, Ga and Na, were exchanged in an antiferromagnetic supercell of 132 atoms that repeats every 12.3 Å, and all atoms were relaxed in the fixed cell.", "Only the neutral defect was calculated, though in a crystal with a gap a charged one may cost less.", "An element's sites are numbered in the order in which the structure lists them.", "The remaining notes are on the crystal's structure and ground state.", "r²SCAN can choose the wrong magnetic order, or give one to a crystal that really has none."], "caution": "The crystal's structure or ground state is in some doubt; see the notes after the results.", "structure": {"cell": {"a": 12.257, "b": 7.284, "c": 12.824, "beta": 109.76}, "sites": [["Na", "4a", 0, 0, 0], ["Na", "4e", 0, 0.2256, 0.25], ["Na", "8f", 0.2492, 0.4607, 0.256], ["Cu", "4b", 0, 0.5, 0], ["Cu", "4c", 0.25, 0.25, 0], ["Ga", "4d", 0.25, 0.25, 0.5], ["Ga", "4e", 0, 0.7542, 0.25], ["F", "8f", 0.045, 0.0558, 0.673], ["F", "8f", 0.0527, 0.4346, 0.6788], ["F", "8f", 0.0899, 0.3139, 0.4605], ["F", "8f", 0.1229, 0.3254, 0.0454], ["F", "8f", 0.1579, 0.2384, 0.8467], ["F", "8f", 0.2038, 0.023, 0.5387], ["F", "8f", 0.2103, 0.1903, 0.3462]], "relaxed_in": "r²SCAN", "starting_structure": "a calculated one from the Materials Project"}, "values": {"energy_to_exchange_two_nearby_atoms_eV": 0.41}, "ground_state": {"method": "r²SCAN", "program": "dft", "energy_above_hull_meV_per_atom": 10, "magnetic_order": "antiferromagnetic"}, "notes_on_the_results": {"notes": ["The cheapest pair is Cu1–Ga2 (3.70 Å), whose exchange takes 0.41 eV.", "The mean distance to the atoms that were nearest to each site goes from 1.91 to 1.88 Å with Ga on Cu1's site (4 F) and from 1.89 to 2.02 Å with Cu on Ga2's site (6 F, which end at 1.89 to 2.12 Å). The distances that shorten by 0.4 Å or more, to under 3.6 Å, are 1 F–Na from 2.88 to 2.43 Å and 1 F–F from 3.06 to 2.65 Å.", "The exchanged atoms' moments: Cu +0.8 μB, against −0.8 on its own site. Each is counted in a sphere whose size follows the atom's shortest bond, so part of a change can come from that. It has a net moment of 2.00 μB. The crystal's gap in r²SCAN is 1.21 eV, and the swap leaves 1.0 electrons in it, about 0.4 eV above the valence band.", "A learned potential (PET-OMat) gave DFT its first guesses, and found no other low minimum by pushing the atoms around this pair, leaving aside any in which it goes back. Also relaxed: Cu2–Ga1 (3.64 Å), 0.05 eV higher; Cu2–Ga2 (3.61 Å), 0.07 eV higher; Cu1–Ga1 (3.56 Å), 0.08 eV higher; Cu2–Na1 (3.56 Å), 0.35 eV higher; Cu1–Na1 (3.64 Å), 0.58 eV higher; Cu2–Na3 (3.63 Å), 0.84 eV higher; Cu1–Na3 (3.66 Å), 0.87 eV higher; Cu2–Na3 (3.77 Å), 0.94 eV higher. Further pairs were relaxed only with that potential, which puts Cu2–Na2 (5.00 Å), Cu2–Na2 (5.13 Å), Cu2–Na2 (5.25 Å) and 9 more higher, though it can misrank them, but can't rule out Cu1–Na2 (3.78 Å).", "The remaining notes are on the crystal's structure and ground state.", "Without a U, the gap in r²SCAN of a compound with moments on an open d shell can be several times too narrow."]}, "run_times": {"this_property": ["The learned potential PET-OMat, relaxations of a supercell with an antisite pair (132 atoms, 22 defect positions): 6.8 min on 16 vCPUs (Intel Xeon).", "r²SCAN relaxation in a fixed cell, 13 runs (132 atoms, 8 k-points, spin-polarised): from 1.8 min (3 steps) to 8.2 min (7 steps) on 16 vCPUs, summing to 60 min.", "r²SCAN single point, 16 runs (spin-polarised): from 25 s (44 atoms, 24 k-points) to 5.0 min (132 atoms, 18 k-points) on 16 vCPUs, summing to 40 min.", "Together these used 29 vCPU-hours.", "Its runs, timed or not, include those on the perfect crystal."]}}